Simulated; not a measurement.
{"title": "A matched pair for the selective deposition of Mo: MoF₆, with no inhibitor, on H-terminated SiGe and on Si₃N₄", "precursor": "MoF₆ [molybdenum hexafluoride]", "co-reactant": "H₂ [hydrogen]", "series": ["Selective deposition: MoF₆ [molybdenum hexafluoride], with no inhibitor, on two surfaces. The first is each member in turn, and the second is amorphous Si₃N₄ with 4.3 NH₂ and 4.3 NH per nm²"], "method": "Plane-wave PAW DFT, on periodic slabs. Learned potentials quenched any glass and proposed the poses and paths, and r²SCAN+rVV10 refined the lowest, so it gives the structures, bond lengths and charges. The other functionals' energies are single points on those structures, with hybrids only where the slab has a gap. A lower pose or path may exist, and only a few sorts of first reaction were searched.", "known_errors": "Such calculations failed our test of whether they predict a measured selectivity. A kinetic rule, which we fixed beforehand, turned their energies into a call of growth on one surface, on the other, or with no selectivity. It was right for 22 of 50 published cases (44%), where always saying “no selectivity” is right for 25. Of the 25 selective cases it got 6 and had 3 backwards, and it called 9 of the other 25 selective. Where all the functionals agreed it was right for 19 of 38. On 24 further cases it got 11, as does that same guess. This tests the slabs, the energies and that rule together, and says nothing of any one energy's accuracy. The simpler comparisons of rates that are given here weren't tested themselves, and neither they nor the methods' agreement should be read as a forecast of whether or where a film grows. Each surface is one small, ideal patch, which is taken to stay as it is. A rate is that of the most reactive site that was found, however scarce, so a face with few such sites can seem as reactive as one with many. Steps, grain boundaries, dirt, later reactions, the precursor's decomposition in the gas and the growth of nuclei are left out, so a ratio of first steps' rates isn't a film's selectivity. This method's transition states missed our check against measurements: r²SCAN+rVV10 put 18 of 19, mostly of small molecules on silicon and metals, lower against the gas than experiments do, and was off by 0.38 eV on average (76% of their mean size, or 3.7 decades in a rate at 250 °C), and rev-vdW-DF2 by 0.30 eV (59%). A second check judged r²SCAN+rVV10's mean errors by pass marks that we fixed beforehand. Its measurements are mostly of small molecules, and its desorptions mostly of weakly bound ones, near 200 K. The 55 free-energy barriers to desorption from metals were 22% off, mostly too high, which passes, but is no better than guessing one value for all (rev-vdW-DF2 was 30% off, mostly too low, and misses). Without Au and Ag r²SCAN+rVV10's error is 32%, which would miss. The 31 on bare oxides and graphite were 18% off, which passes (rev-vdW-DF2 was 29% off, and misses). The 20 prefactors of desorption were 1.5 decades off, mostly too high, which only just passes, but is no better than guessing one value for all. The 16 free-energy barriers to a first reaction on metals were 26% off, mostly too low, which misses (rev-vdW-DF2 was 26% off, mostly too low, and misses). The 14 free-energy barriers to a layer's decomposition on metals were 51% off, mostly too high, which misses, and is no better than guessing one value for all (rev-vdW-DF2 was 50% off, and misses). The worst was four times too high, in a perfect layer that left its fragments no free site, and 3 more layers gave no value. The 10 chances that a precursor reacts at a collision were 4.2 decades off, too high in 8, which misses, and is no better than guessing one value for all (rev-vdW-DF2 was 4.0 decades off, too high in 8, and misses). About half of those references are our estimates from the dose that saturates a face, whereas the calculation is for its best site. The 12 chances that H₂ or CH₄ reacts at a collision with a metal were 1.6 decades off, too high in 12, which passes (rev-vdW-DF2 was 1.0 decades off, too high in 10, and passes). The 43 full layers' densities were 27% off, which misses. On metals the outcome was right for 42 of 43 molecules that react on heating, and 18 of 27 that leave whole, which misses. Another 5 of its slowest cases hadn't ended. No rate was checked for a precursor of Mo, Ru or Hf, on a native oxide, or for any precursor on a layer. Our H-terminated SiGe(100) is taken to keep all its H, but a dimer's loss of H₂ costs only 1.7 eV on average in r²SCAN+rVV10. So a hot face has some bare dimers, whose reactions are left out, and can outweigh those that are given. The Si₃N₄ slab isn't in its lowest form. The values here count from the slab as it was prepared, unless they say otherwise.", "definitions": "Energies are electronic ones, in eV, with no zero-point term. A binding energy, a top and a reaction energy count from the surface and the molecule apart, and are negative where they lie lower. A reaction's top is its highest saddle, or what stands in for one, and its products may lie higher still. Its barrier is that top above the whole molecule's bound state, as it's given. No barrier was searched between that state and the gas or a path's start, so the desorption barrier is taken as the binding's size. A reaction's values are those of the site where its path was followed, and its product may lie lower at another. A table of the fastest reaction's rates takes each method's own fastest at each temperature. A star marks what is bound to the surface, and ·H a molecule or ligand that has taken up a hydrogen.", "rates": {"about": "Rates are by transition-state theory, from each named method's energies on r²SCAN+rVV10's structures, with a value for each temperature. The spread is the range of the methods' logarithms. rev-vdW-DF2 and optB88-vdW are close kin, so their agreement shows little. Gases are ideal, with their translation, rigid rotation, symmetry number and spin. Calculated vibrations are r²SCAN+rVV10's harmonic ones, of the whole molecule and of the surface's light atoms that it engages. A small imaginary one counts as real, and any under 50 cm⁻¹ is raised to that. Estimated vibrations come from a rule of ours, which turns a gas's rigid motions into soft vibrations and is fitted to calculated ones, so their prefactors are only typical ones. On 919 calculated states, most of them outside that fit, it misses the free energy's thermal part by 12% on average (about 13-fold in a rate at 280 °C), and by far more with bulky ligands, so it's shifted to match a like calculated state where there is one. Every site is taken to cover 0.2 nm², to match the calculated one, to ignore its neighbours and to trap each molecule that strikes it while it's empty. Desorption follows from that by detailed balance. “At once” marks a constant over kT/h, about 10¹³ s⁻¹, where this theory fails and no spread is given. A reaction's rate is how fast an unreacted site is converted for good, if that were its only reaction. A product can fall back until its by-product leaves, or until a further step uses it up, which is assumed to take a second. Only the time that a site spends unreacted is counted, so a rate can exceed that step's. The rate includes the wait for a molecule, so it can't exceed the collisions, and methods that all reach that limit may still differ on the barrier. Tunnelling, other conformers and a weakly bound molecule's free gliding are left out, so the spread isn't the whole error. These are single steps on an ideal face, and not rates of growth.", "celsius": [250, 400, 550], "pressures_Pa": {"precursor": 10, "co-reactant": 100}}, "surfaces": {"H-terminated SiGe": {"is": "Si₀.₅Ge₀.₅(100)-(2×1), with one H on each dimer atom", "note": "The alloy is one random arrangement, with each layer half Ge and every dimer Si–Ge, whereas Ge gathers at a real face.", "slab's_band_edges_from_the_vacuum_eV": {"r²SCAN+rVV10": {"highest_filled": -5.06, "lowest_empty": -3.38}, "HSE06-D3(BJ)": {"highest_filled": -5.27, "lowest_empty": -3.2}}}, "Si₃N₄": {"is": "amorphous Si₃N₄ with 4.3 NH₂ and 4.3 NH per nm²", "note": "This is one patch of 1.2 nm² of one glass, whose sites differ from each other and from other patches'. Its top has tetrahedra that share an edge, which may be unusually reactive.", "slab's_band_edges_from_the_vacuum_eV": {"r²SCAN+rVV10": {"highest_filled": -4.53, "lowest_empty": -0.76}, "HSE06-D3(BJ)": {"highest_filled": -5.15, "lowest_empty": -0.75}}}}, "precursor_on_the_clean_surfaces": {"H-terminated SiGe": {"cell": "1.22 nm², 80 atoms before the gas, 2×2 k-points and 570 eV", "doubts": ["Some of these results are doubtful; see the notes after them."], "whole_molecule": {"held_by": "no bond or hydrogen bond, going by distances", "shortest_distances_Å": {"its F to the face's Ge": 3.09}, "its_most_stretched_bond": "Mo–F, by 3%", "binding_energy_eV": {"r²SCAN+rVV10": -0.61, "rev-vdW-DF2": -0.59, "optB88-vdW": -0.76, "HSE06-D3(BJ)": -0.58, "spread": "0.18 eV (30%)"}, "vibrations": "calculated", "desorption": {"log10_prefactor_per_second_at_400_C": 14.5, "log10_rate_constant_per_second": {"r²SCAN+rVV10": [9.8, 10.9, 11.6], "rev-vdW-DF2": [10.1, 11.1, 11.7], "optB88-vdW": [8.4, 9.8, 10.6], "HSE06-D3(BJ)": [10.1, 11.1, 11.7], "spread": [1.7, 1.3, 1.1]}}}, "fastest_reaction_by_r²SCAN+rVV10_at_400_C": {"equation": "Si–H* + MoF₆ → Si–F* + MoHF₅", "sort": "a swap of its F for the hydrogen of the face's Si–H", "lengths_at_its_top_Å": {"Si–H, parting": 1.57, "Si–F, forming": 2.14, "Mo–H, forming": 1.9}, "barrier_eV": {"r²SCAN+rVV10": 0.87, "rev-vdW-DF2": 0.91, "optB88-vdW": 0.96, "HSE06-D3(BJ)": 0.89, "spread": "0.09 eV (10%)"}, "reaction_energy_with_the_by_product_in_the_gas_eV": {"r²SCAN+rVV10": 0.27, "rev-vdW-DF2": 0.3, "optB88-vdW": 0.3, "HSE06-D3(BJ)": 0.08, "spread": "0.22 eV (81%)"}, "desorption_barrier_of_the_by_product_eV": {"r²SCAN+rVV10": 0.68, "rev-vdW-DF2": 0.51, "optB88-vdW": 0.69, "HSE06-D3(BJ)": 0.65, "spread": "0.18 eV (26%)"}, "vibrations": "calculated", "log10_prefactor_per_second_at_400_C": 11.0}, "other_reactions": [{"equation": "MoF₆ → MoF₅* + F*, opening one of the face's Si–Ge bonds", "doubts": ["Some of these results are doubtful; see the notes after them."], "r²SCAN+rVV10": {"reaction_energy_eV": -0.55}, "notes_on_the_results": {"doubts": ["Its top is a constrained structure, and no saddle.", "At 400 °C its product mostly falls back.", "The total spin changes on its way, and that crossing wasn't calculated."]}}, {"equation": "Ge–H* + MoF₆ → Ge–F* + MoHF₅", "doubts": ["Some of these results are doubtful; see the notes after them."], "r²SCAN+rVV10": {"reaction_energy_with_the_by_product_in_the_gas_eV": 0.94}, "notes_on_the_results": {"doubts": ["A stretch of its way has no located saddle, and a higher one may lie there."]}}, {"equation": "Si–H* + MoF₆ → Si–MoF₅* + HF", "doubts": ["Some of these results are doubtful; see the notes after them."], "r²SCAN+rVV10": {"reaction_energy_with_the_by_product_in_the_gas_eV": 0.38}, "notes_on_the_results": {"doubts": ["Its saddle is that of one stage of the reaction, and wasn't joined to the reactants and the product, so a higher one may lie on the way."]}}, {"equation": "Ge–H* + MoF₆ → Ge–MoF₅* + HF", "doubts": ["Some of these results are doubtful; see the notes after them."], "r²SCAN+rVV10": {"reaction_energy_with_the_by_product_in_the_gas_eV": 0.26}, "notes_on_the_results": {"doubts": ["A stretch of its way has no located saddle, and a higher one may lie there."]}}], "notes_on_the_results": {"doubts": ["In r²SCAN+rVV10 both the bound molecule and the face have gained spin, so an electron has probably moved between them, and the binding includes that.", "D3's coefficients for Mo switch near these structures, by a step of about 0.08 eV for each such atom, so HSE06-D3(BJ)'s values are less sure."]}}, "Si₃N₄": {"cell": "1.16 nm², 105 atoms before the gas, 1×1 k-points and 570 eV", "whole_molecule": {"held_by": "1 bond between its Mo and the face's N and 4 hydrogen bonds between its F and the face's H", "shortest_distances_Å": {"its Mo to the face's N": 2.32, "its F to the face's H": 2.12}, "bader_charge_of_the_bound_molecule_e": -0.38, "binding_energy_eV": {"r²SCAN+rVV10": -1.23, "rev-vdW-DF2": -0.95, "optB88-vdW": -1.14, "HSE06-D3(BJ)": -1.15, "spread": "0.28 eV (23%)"}, "vibrations": "calculated", "desorption": {"log10_prefactor_per_second_at_400_C": 17.3, "log10_rate_constant_per_second": {"r²SCAN+rVV10": [7.0, 9.3, 10.8], "rev-vdW-DF2": [9.7, 11.4, 12.5], "optB88-vdW": [7.9, 10.0, 11.3], "HSE06-D3(BJ)": [7.8, 9.9, 11.3], "spread": [2.7, 2.1, 1.7]}}}, "fastest_reaction_by_r²SCAN+rVV10_at_400_C": {"equation": "N–H* + MoF₆ → N–MoF₅* + HF", "doubts": ["Some of these results are doubtful; see the notes after them."], "sort": "exchange of its F with the face's N–H", "lengths_at_its_top_Å": {"N–H, parting": 1.43, "Mo–F, parting": 1.9, "Mo–N, forming": 2.2}, "barrier_eV": {"r²SCAN+rVV10": 0.59, "rev-vdW-DF2": 0.58, "optB88-vdW": 0.62, "HSE06-D3(BJ)": 0.6, "spread": "0.04 eV (7%)"}, "reaction_energy_with_the_by_product_in_the_gas_eV": {"r²SCAN+rVV10": -0.37, "rev-vdW-DF2": -0.33, "optB88-vdW": -0.47, "HSE06-D3(BJ)": -0.64, "spread": "0.31 eV (84%)"}, "desorption_barrier_of_the_by_product_eV": {"r²SCAN+rVV10": 0.44, "rev-vdW-DF2": 0.39, "optB88-vdW": 0.44, "HSE06-D3(BJ)": 0.35, "spread": "0.09 eV (20%)"}, "vibrations": "calculated", "log10_prefactor_per_second_at_400_C": 12.1, "notes_on_the_results": {"doubts": ["Another proposed path, which might be lower, came to nothing in DFT."]}}, "other_reactions": [{"equation": "MoF₆ → MoF₅* + F*, opening one of the face's Si–N bonds", "r²SCAN+rVV10": {"reaction_energy_eV": -1.85}, "notes_on_the_results": {"doubts": ["At 400 °C its product mostly falls back."]}}]}}, "co_reactant_on_what_the_precursor_leaves_at_250_C": {"Si₃N₄": {"the_fragment": "It's the product of N–H* + MoF₆ → N–MoF₅* + HF. The fragment is taken as given. By r²SCAN+rVV10 at 250 °C and 10 Pa it forms at 10^4.0 s⁻¹ for each site. That first reaction has doubts of its own. An atom that is called the face's may be the fragment's.", "cell": "1.16 nm², 110 atoms before the gas, 1×1 k-points and 570 eV", "whole_molecule": {"held_by": "no bond or hydrogen bond, going by distances", "shortest_distances_Å": {"its H to the face's Si": 3.14}, "bader_charge_of_the_bound_molecule_e": 0.0, "binding_energy_eV": {"r²SCAN+rVV10": -0.08, "rev-vdW-DF2": -0.09, "optB88-vdW": -0.11, "HSE06-D3(BJ)": -0.1, "spread": "0.03 eV"}, "vibrations": "calculated", "desorption": {"log10_prefactor_per_second_at_400_C": 12.4, "log10_rate_constant_per_second": {"r²SCAN+rVV10": [12.7, 12.6, 12.6], "rev-vdW-DF2": [12.6, 12.6, 12.5], "optB88-vdW": [12.4, 12.4, 12.4], "HSE06-D3(BJ)": [12.5, 12.5, 12.4], "spread": [0.3, 0.2, 0.2]}}}, "fastest_reaction_by_r²SCAN+rVV10_at_400_C": {"equation": "MoF₅* + H₂ → MoHF₄* + HF", "doubts": ["Some of these results are doubtful; see the notes after them."], "sort": "transfer of its hydrogen to the fragment's F", "lengths_at_its_top_Å": {"H–H, parting": 2.05, "Mo–F, parting": 3.18, "Mo–H, forming": 1.65}, "barrier_eV": {"r²SCAN+rVV10": 0.89, "rev-vdW-DF2": 0.95, "optB88-vdW": 1.01, "HSE06-D3(BJ)": 0.98, "spread": "0.12 eV (13%)"}, "top_eV": {"r²SCAN+rVV10": 0.81, "rev-vdW-DF2": 0.86, "optB88-vdW": 0.9, "HSE06-D3(BJ)": 0.88, "spread": "0.09 eV (11%)"}, "reaction_energy_with_the_by_product_in_the_gas_eV": {"r²SCAN+rVV10": 1.25, "rev-vdW-DF2": 1.23, "optB88-vdW": 1.31, "HSE06-D3(BJ)": 0.86, "spread": "0.45 eV (36%)"}, "the_same_with_the_product_settled_to_a_lower_form_which_the_rates_do_not_use_eV": {"r²SCAN+rVV10": 1.02, "rev-vdW-DF2": 0.99, "optB88-vdW": 1.09, "HSE06-D3(BJ)": 0.54, "spread": "0.55 eV (54%)"}, "desorption_barrier_of_the_by_product_eV": {"r²SCAN+rVV10": 0.64, "rev-vdW-DF2": 0.59, "optB88-vdW": 0.63, "HSE06-D3(BJ)": 0.6, "spread": "0.05 eV (8%)"}, "vibrations": "calculated", "log10_prefactor_per_second_at_400_C": 9.0, "notes_on_the_results": {"doubts": ["Its saddle is very loose, or another motion's."]}}, "log10_rate_of_the_fastest_reaction_per_site_per_second": {"r²SCAN+rVV10": [-6.8, -4.6, -3.3], "rev-vdW-DF2": [-7.2, -5.0, -3.6], "optB88-vdW": [-7.6, -5.2, -3.8], "HSE06-D3(BJ)": [-7.3, -5.1, -3.7], "spread": [0.8, 0.6, 0.5]}}}, "comparison": {"about": "These are calculated steps on ideal slabs, and no forecast of whether or where a film grows, even where the methods agree. A rule that we built on such steps called 22 of 50 published cases of selective deposition rightly (44%), where always saying “no selectivity” gets 25. What follows comes from the same states as the rates above. The precursor's uptake is how often an empty site gains it for at least a second. Where the bound molecule stays that long, every collision is assumed to count, less any that a calculated saddle before that state turns back. Otherwise it's the collisions times the chance of its likeliest reaction that leaves its central atom there. It has a range where a product can fall back or carry that atom off, or where the whole molecule, if it ignored its neighbours, would fill most sites but leaves within a second, as the further step that uses that state up takes a second or no time. Where r²SCAN+rVV10 has a by-product leave within that second, its calculated exit is the further step, and gives no range.", "log10_of_the_precursor's_uptake_on_H-terminated SiGe_over_that_on_Si₃N₄": {"r²SCAN+rVV10": ["-7.9 to -6.3", -5.8, -4.2], "rev-vdW-DF2": ["-7.7 to -5.8", "-5.3 to -4.1", -3.8], "optB88-vdW": ["-8.0 to -6.2", "-5.3 to -4.2", "-4.8 to -3.8"], "HSE06-D3(BJ)": [-3.7, -2.3, -1.3], "spread": [4.3, 3.5, 3.5]}, "at_400_C": "By r²SCAN+rVV10, on H-terminated SiGe the precursor is taken up by reacting (Si–H* + MoF₆ → Si–MoF₅* + HF), at about 10^-3 s⁻¹. On H-terminated SiGe part of that reaction's way has no calculated top, so the rate may be too high. On H-terminated SiGe every H is taken to stay, but some may leave as H₂ at this temperature, and the uptake at the freed atoms, which is left out, could be far faster and so overturn any lead of the other face's. On H-terminated SiGe the precursor also reacts and leaves again (Si–H* + MoF₆ → Si–F* + MoHF₅), at about 10^-2 s⁻¹, which doesn't deposit its central atom but changes the face. On H-terminated SiGe the precursor also reacts and leaves again (Ge–H* + MoF₆ → Ge–F* + MoHF₅), at about 10^-3 s⁻¹, which doesn't deposit its central atom but changes the face. On Si₃N₄ the precursor is taken up by reacting (N–H* + MoF₆ → N–MoF₅* + HF), at about 10^3 s⁻¹. Its calculated uptake is at least tenfold faster on Si₃N₄ by all 4 methods. It's over 1 s⁻¹ on both by HSE06-D3(BJ)."}}